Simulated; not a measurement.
{"formula": "Cs3AuTe", "space_group": "P2_1/m", "property": "relaxed structure and formation energy", "method": {"name": "r²SCAN+rVV10", "program": "our DFT code"}, "notes": ["DFT took every step of the relaxation. No distortion of lower symmetry was looked for, except any that an order of spins or orbitals brings, so the crystal may be unstable against one.", "The values with spin–orbit coupling rest on a further run, with no atom moved. All the others leave it out. In our tests on six compounds, our DFT code and VASP differed by 0.01 eV per atom on average in the coupling's effect on the formation energy.", "The hull is built from a list of measured and predicted phases of these elements, in the same method. Most of those were relaxed by a learned potential and then loosely by DFT, which in a few left the potential's cell as it was.", "In our tests the cohesive energies of 22 transition metals missed by 0.4 eV per atom on average, and a compound carries its elements' errors in proportion.", "A label such as Cs1 counts that element's sites, in the structure's order.", "The formation energy is relative to bcc Cs, fcc Au and trigonal Te.", "Without spin–orbit coupling, a narrow gap in r²SCAN+rVV10 of a compound of Sb, Te, Hg or Tl can be too wide as well as too narrow."], "caution": "Some of these results are doubtful; see the notes after them.", "values": {"formation_energy_eV_per_atom": -0.865, "energy_above_hull_meV_per_atom": 17, "cohesive_energy_eV_per_atom": 2.6, "band_gap_eV": 0.96, "gap_is_direct": false, "least_direct_gap_eV": 1.09, "density_g_per_cm3": 5.26, "volume_Å3_per_atom": 45.65, "magnetic_order": "none", "formation_energy_with_spin_orbit_eV_per_atom": -0.849, "band_gap_with_spin_orbit_eV": 0.96, "least_direct_gap_with_spin_orbit_eV": 1.09, "dimensions_of_bonding": 3, "is_polar": false, "nearest_neighbours_Å": {"Au–Au": 2.9, "Cs–Au": 3.43, "Cs–Te": 3.72}, "neighbours": {"Cs1": "3 Au (1 at 3.43 and 2 at 3.91 Å), 3 Te (2 at 3.82 and 1 at 4.07 Å) and 5 Cs (2 at 4.20, 2 at 4.48 and 1 at 4.54 Å)", "Cs2": "1 Au at 3.45 Å, 3 Te (2 at 3.72 and 1 at 3.81 Å) and 8 Cs at 4.11 to 4.63 Å", "Cs3": "3 Au (1 at 3.47 and 2 at 3.91 Å), 3 Te (1 at 3.85 and 2 at 3.97 Å) and 7 Cs at 4.41 to 4.63 Å", "Au": "2 Au at 2.90 Å (136° apart) and 7 Cs (3 at 3.43 to 3.47 and 4 at 3.91 Å)", "Te": "9 Cs at 3.72 to 4.07 Å"}, "lowest_mixture_of_other_formulas": [{"formula": "Cs2Te", "space_group": "Pnma", "share_of_atoms": 0.6, "formation_energy_eV_per_atom": -1.257, "structure_is_from": "the Materials Project"}, {"formula": "CsAu", "space_group": "Cmcm", "share_of_atoms": 0.4, "formation_energy_eV_per_atom": -0.321, "structure_is_from": "Alexandria"}], "energy_above_that_mixture_meV_per_atom": 17}, "structure": {"cell": {"a": 9.406, "b": 5.383, "c": 9.89, "beta": 114.28}, "sites": [["Cs", "2e", 0.0554, 0.25, 0.2119], ["Cs", "2e", 0.3197, 0.25, 0.9177], ["Cs", "2e", 0.6423, 0.25, 0.4191], ["Au", "2e", 0.0465, 0.25, 0.555], ["Te", "2e", 0.6712, 0.25, 0.8194]], "relaxed_in": "r²SCAN+rVV10", "before_relaxation": {"source": "a calculated one from the Alexandria database", "space_group": "P2_1/m", "cell": {"a": 9.643, "b": 5.546, "c": 10.047, "beta": 113.85}, "sites": [["Cs", "2e", 0.0635, 0.25, 0.2147], ["Cs", "2e", 0.3215, 0.25, 0.923], ["Cs", "2e", 0.6444, 0.25, 0.4204], ["Au", "2e", 0.0495, 0.25, 0.56], ["Te", "2e", 0.6684, 0.25, 0.8198]]}}, "notes_on_the_results": {"notes": ["Started from a learned potential's guess instead, DFT relaxes the crystal into another form, which isn't clearly lower.", "Another structure of this formula, one built by analogy with a form of Cs₃AgTe, in space group P6_3/m, lies 13 meV per atom below the crystal. That structure has a formation energy of −0.878 eV per atom and 45.2 Å³ per atom, and is listed with 10 atoms in its primitive cell. On its own mesh of k-points, that structure's gap is zero in r²SCAN+rVV10.", "The CsAu in the mixture lies 4 meV per atom below a measured form, which is in space group Pm-3m (COD 1517937).", "No moments survive from a start with parallel spins.", "The band gap is indirect, from the zone-boundary point k = (0.5, 0, 0) to the zone-boundary point k = (0.5, 0, −0.5). The least direct gap lies at the zone-boundary point k = (0.5, 0, −0.5). Here k is in the reciprocal axes of the conventional cell."], "on_the_method": {"known_error": "On compounds with a large volume per atom in our tests, it missed measured formation enthalpies by 0.06 eV per atom and volumes by 1.7% on average. Its competing phases and elements may have used any of our builds. Put on one zero, their energies agreed within 0.13 meV per atom in nine of ten, but about one magnetic run in fifty ended in another state."}}, "run_times": {"relaxation_and_ground_state": ["The learned potential PET-MAD, first guess at the structure, which DFT may not use (10 atoms): 14 s on 4 vCPUs (Intel Xeon).", "Our DFT code, r²SCAN+rVV10 single point, 4 runs (10 atoms): from 9 s (18 k-points) to 19 s (24 k-points, spin-polarised) on 4 vCPUs, summing to 60 s.", "Our DFT code, r²SCAN+rVV10 single point (10 atoms, 72 k-points, spin-polarised, light settings): 11 s on 16 vCPUs (AMD EPYC).", "Our DFT code, r²SCAN+rVV10 relaxation, 2 runs (10 atoms, 6 steps): 18 s (180 k-points) and 21 s (105 k-points) on 16 vCPUs (AMD EPYC).", "Our DFT code, r²SCAN+rVV10 relaxation, 3 runs (10 atoms): from 15 s (12 k-points, 4 steps) to 1.7 min (24 k-points, 5 steps) on 4 vCPUs, summing to 2.8 min.", "Our DFT code, r²SCAN+rVV10 relaxation (10 atoms, 96 k-points, 2 steps): 3 s on one H100 GPU.", "Our DFT code, r²SCAN+rVV10 single point with band energies, 2 runs (10 atoms, 24 k-points): 24 s (bands at 26 k-points) and 29 s (bands at 73 k-points) on 4 vCPUs.", "Our DFT code, r²SCAN+rVV10+SOC single point with band energies (10 atoms, 18 k-points, bands at 12 k-points): 13 s on 16 vCPUs (AMD EPYC).", "Together these used 36 vCPU-minutes and 3 s of an H100."]}}